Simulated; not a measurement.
{"material": "amorphous Al₂O₃", "defect": "Se in place of O", "method": "These results are calculated by density functional theory, in the hybrid HSE06 unless a key names another functional. The film is modelled by 6 periodic cells, with no surface, which were chosen from 8 for a low energy and a wide gap. First the learned potential PET-MAD-S 1.6 quenched them from the melt at about 60 K/ps, with springs to keep hot anions from pairing. r²SCAN then aged each by keeping whichever of over 100 local disturbances lowered it, and r²SCAN+rVV10 relaxed it to zero stress. Plain r²SCAN then relaxed its atoms once more. Each site is a random O atom of a cell. The film only relaxes about the defect, and isn't melted or annealed with it, so an impurity that was there during growth may be bonded otherwise. Our plane-wave PAW DFT code relaxed each charge at fixed volume and spin, first in r²SCAN (500 eV) from distorted starts and from the neighbouring charges' structures, and then in HSE06 (450 eV) from the best of those, at the k-point (¼, ¼, ¼), with Γ too for the band edges. Spin–orbit coupling and zero-point motion are left out. Charged cells have Kumagai and Oba's correction, and vertical levels that of Gake et al., both in our own code, with the film's dielectric constants from perturbation theory in r²SCAN, at Γ in one to three of its cells.", "known_error": "In our tests, mostly on vacancies, H and main-group guests in oxides and nitrides, a site's thermodynamic level in HSE06 moved by 0.05 eV in VASP at the same structures (root mean square), by 0.2 in a cell four times as large, and by 0.2 with 60% more starts, which moved a mean of six sites by 0.1. Most hardly moved, and a few by 1 eV or more. Those starts moved HSE06's vertical levels by 0.4 eV, and formation energies in both HSE06 and r²SCAN by 0.2, apart from two sites in Si₃N₄. Where we compared them, HSE06's gaps of such cells lay from about 1.5 eV under measured ones (SiO₂ and AlN) to about 1 over (Nb₂O₅), so whether a level near an edge is in a real film's gap isn't settled.", "check_against_measurements": "In HSE06, eleven vertical levels in amorphous oxides were 0.9 eV from measured absorption, photoemission and detrapping energies (root mean square), which misses our bar of 0.6, though an absorption also has the attraction that these leave out. The error in a change was 1.2 eV, against 2.1 for predicting none. HSE06's thermodynamic levels in two silicate glasses failed against redox potentials in melts: under 80% of pairs were in order, and changes were worse than predicting none. A melt compensates each charge and these cells don't, and the errors follow the defect's charge, by about 1 eV for each unit.", "definitions": "A level is the Fermi level at which two relaxed charges are equal in energy, whatever barrier lies between them. A vertical level keeps the atoms of its first charge, and has no attraction between electron and hole. Each method's edges are its own highest filled and lowest empty levels of the same cell with nothing added. They can be tail states, and they and the film's own traps can lie on the miscoordinated atoms that a fast quench leaves. U is the level at which a charge gains an electron less that at which it loses one. It is given only at sites where every carrier is on or beside the defect, so its mean needn't be the difference of the mean levels. A carrier counts as spread if under about half of it lies in a sphere of 15 atoms' volume. So small a cell can't hold a shallow, hydrogen-like state. A state with no unpaired electron is spin-restricted. Each method has its own state of each charge, which is the lowest that it found, except that one with a spread carrier has to be 0.7 eV lower to count, and one with a carrier trapped elsewhere 0.5 eV. Charges that weren't tried can be lower, as the film itself can trap further carriers. A bond is any contact within 0.45 Å of the covalent radii's sum that no third atom bridges at over 80°. Formation energies have the Fermi level at the method's own valence edge, and exchange atoms with trigonal Se and O₂ molecules. They leave out what the glass itself gained, where undoing the defect shows a gain. An atom's spin or share is that in its Voronoi cell.", "charges_tried": ["+2", "+1", "0", "−1"], "site": "1 of 6", "place_angstrom": [2.21, 3.86, 9.5], "bonds_of_the_O_that_was_there_in_r2scan": "Al at 1.81, Al at 1.82, Al at 1.84 Å", "the_host_cells_atoms_by_number_of_bonds_in_r2scan": {"Al": {"4": 16, "5": 25, "6": 3}, "O": {"3": 57, "4": 9}}, "structure_before_relaxing_made_from_the_r2scan_host": {"lattice_angstrom": [[10.449, 0.259, -0.019], [0.262, 10.756, 0.165], [-0.018, 0.166, 10.526]], "positions_angstrom": {"Al1": [6.58, 10.98, 6.12], "Al2": [1.52, 3.31, 2.31], "Al3": [10.37, 10.93, 10.51], "Al4": [8.77, 9.14, 6.63], "Al5": [0.96, 8.06, 4.69], "Al6": [7.98, 6.15, 5.68], "Al7": [7.41, 5.79, 0.95], "Al8": [1.61, 1.05, 4.25], "Al9": [8.69, 9.91, 3.99], "Al10": [6.87, 8.11, 9.58], "Al11": [3.22, 6.97, 6.41], "Al12": [0.59, 3.12, 9.96], "Al13": [7.49, 10.69, 8.89], "Al14": [1.97, 8.17, 0.34], "Al15": [7.81, 3.78, 6.49], "Al16": [9.69, 1.61, 2.25], "Al17": [3.84, 7.44, 8.91], "Al18": [6.01, 8.2, 6.85], "Al19": [8.77, 5.45, 8.91], "Al20": [4.64, 2.1, 4.0], "Al21": [2.36, 0.94, 8.54], "Al22": [9.95, 7.95, 9.27], "Al23": [9.3, 7.01, 3.03], "Al24": [0.28, 5.63, 0.72], "Al25": [6.92, 1.86, 1.5], "Al26": [3.53, 3.02, 10.41], "Al27": [8.29, 2.46, 8.82], "Al28": [2.07, 0.73, 1.0], "Al29": [0.48, 2.52, 6.94], "Al30": [1.43, 8.69, 7.69], "Al31": [2.34, 6.33, 3.1], "Al32": [4.79, 7.46, 1.51], "Al33": [3.37, 9.71, 3.6], "Al34": [5.03, 2.28, 7.23], "Al35": [3.55, 10.23, 6.75], "Al36": [7.92, 4.07, 3.42], "Al37": [2.69, 4.0, 5.0], "Al38": [4.94, 5.2, 5.42], "Al39": [5.03, 4.35, 2.28], "Al40": [3.0, 4.25, 7.91], "Al41": [9.11, 1.53, 5.36], "Al42": [6.05, 3.78, 9.64], "Al43": [5.94, 10.16, 3.1], "Al44": [8.3, 9.64, 1.15], "O45": [1.94, 4.58, 3.37], "O46": [7.37, 9.26, 7.85], "O47": [2.87, 2.28, 4.47], "O48": [5.61, 1.81, 5.51], "O49": [8.24, 3.07, 4.85], "O50": [7.26, 5.09, 9.97], "O51": [0.45, 1.38, 5.6], "O52": [5.01, 6.96, 5.99], "O53": [10.07, 8.86, 7.75], "O54": [2.48, 8.13, 3.67], "O55": [6.75, 4.95, 2.36], "O56": [8.8, 0.74, 9.12], "O57": [8.7, 5.3, 7.07], "O58": [3.09, 5.77, 5.11], "O59": [8.58, 5.74, 4.06], "O60": [0.42, 1.44, 0.49], "O61": [3.13, 1.2, 10.1], "O62": [4.38, 0.35, 3.52], "O63": [6.9, 3.4, 7.97], "O64": [2.2, 10.81, 2.81], "O65": [1.96, 10.34, 7.85], "O66": [0.55, 2.14, 3.14], "O67": [9.4, 3.76, 9.33], "O68": [7.03, 10.84, 1.94], "O69": [7.63, 7.79, 6.01], "O70": [8.44, 10.92, 6.26], "O71": [6.68, 4.94, 5.61], "O72": [0.93, 1.95, 8.52], "O73": [0.57, 3.97, 1.0], "O74": [9.1, 6.2, 1.45], "O75": [1.55, 7.63, 6.25], "O76": [3.39, 8.48, 7.52], "O77": [3.28, 6.01, 8.01], "O78": [5.64, 2.51, 2.51], "O79": [9.16, 0.23, 1.28], "O80": [1.66, 3.81, 6.61], "O81": [7.11, 9.7, 10.31], "O82": [8.29, 7.22, 9.16], "O83": [4.59, 4.06, 4.02], "O84": [6.38, 7.2, 0.72], "O85": [4.09, 6.06, 2.31], "O86": [1.51, 6.75, 1.33], "O87": [4.86, 3.98, 0.5], "O88": [5.26, 9.76, 6.36], "O89": [4.51, 3.19, 8.81], "O90": [9.11, 2.58, 7.05], "O91": [0.46, 6.75, 3.66], "O92": [5.56, 7.6, 8.55], "O93": [9.7, 9.16, 10.57], "O94": [8.35, 2.8, 2.16], "O95": [4.81, 8.87, 2.59], "O96": [3.57, 1.15, 7.28], "O97": [8.56, 8.64, 2.68], "O98": [4.19, 3.9, 6.51], "O99": [6.98, 2.36, 10.28], "O100": [3.71, 7.99, 10.61], "O101": [1.62, 10.07, 10.91], "O102": [6.21, 0.95, 7.76], "O103": [2.65, 10.26, 5.2], "O104": [9.19, 0.72, 3.74], "O105": [2.79, 2.45, 1.48], "O106": [7.01, 10.05, 4.48], "O107": [9.82, 9.03, 5.05], "O108": [10.35, 6.18, 9.54], "O109": [1.44, 7.9, 9.27], "Se110": [2.21, 3.86, 9.5]}}, "gap_in_hse06_ev": 5.67, "gap_in_r2scan_ev": 4.57, "levels": [{"charges": "+2/+1", "above_valence_edge_in_hse06_ev": 2.07, "below_conduction_edge_in_hse06_ev": 3.6, "above_valence_edge_in_r2scan_ev": 1.04}, {"charges": "+1/0", "above_valence_edge_in_hse06_ev": 1.62, "below_conduction_edge_in_hse06_ev": 4.06, "above_valence_edge_in_r2scan_ev": 0.97}, {"charges": "0/−1", "above_valence_edge_in_hse06_ev": 5.69, "below_conduction_edge_in_hse06_ev": -0.02, "above_valence_edge_in_r2scan_ev": 4.76, "notes_on_hse06": ["Here it lies above the conduction edge, so charge −1 is at best metastable.", "Here a carrier lies mainly on the film's atoms beyond the defect's first neighbours at charge −1, in a trap that the film has anyway or that the defect made."]}, {"charges": "+2/0", "above_valence_edge_in_hse06_ev": 1.84, "below_conduction_edge_in_hse06_ev": 3.83, "above_valence_edge_in_r2scan_ev": 1.01}], "vertical_levels": [{"from_charge": "+2", "to_charge": "+1", "above_valence_edge_in_hse06_ev": 4.99, "below_conduction_edge_in_hse06_ev": 0.68}, {"from_charge": "+1", "to_charge": "+2", "above_valence_edge_in_hse06_ev": -0.47, "below_conduction_edge_in_hse06_ev": 6.14, "notes_on_hse06": ["Here it lies within the valence band."]}, {"from_charge": "+1", "to_charge": "0", "above_valence_edge_in_hse06_ev": 3.15, "below_conduction_edge_in_hse06_ev": 2.52}, {"from_charge": "0", "to_charge": "+1", "above_valence_edge_in_hse06_ev": 0.29, "below_conduction_edge_in_hse06_ev": 5.38}], "u_by_charge_in_hse06_ev": {"+1": -0.46}, "states_in_hse06": [{"charge": "+2", "unpaired_electrons": 0, "carriers": "on or beside the defect", "lowest_of_the_charges_tried_at_fermi_levels": "below 1.84 eV", "formation_energy_in_r2scan_ev": 3.02, "correction_included_in_hse06_ev": 1.23, "bonds_of_the_added_Se": "O at 1.90, Al at 2.54, Al at 2.77, Al at 2.80 Å", "new_bonds_between_anions": ["O77–Se110 at 1.90 Å"], "other_minima": [{"uncorrected_energy_over_this_in_hse06_ev": 0.14, "unpaired_electrons": 0}, {"uncorrected_energy_over_this_in_hse06_ev": 0.44, "unpaired_electrons": 0}], "unpaired_electrons_tried_in_either_method": [0, 2], "starts": {"HSE06": 3, "r²SCAN": 17}, "largest_force_ev_per_angstrom": 0.034, "relaxed_positions_of_atoms_that_moved_over_0.15_angstrom": {"Al10": [6.67, 8.07, 9.62], "Al11": [3.24, 7.36, 5.76], "Al12": [0.38, 2.99, 9.99], "Al14": [2.01, 8.22, 0.2], "Al17": [3.69, 7.57, 8.83], "Al22": [9.6, 7.99, 9.2], "Al24": [0.23, 5.72, 0.61], "Al26": [3.74, 2.86, 10.52], "Al31": [2.24, 6.42, 2.82], "Al37": [2.66, 4.02, 4.77], "Al40": [2.92, 4.63, 7.24], "O45": [1.91, 4.69, 3.28], "O52": [5.03, 7.0, 5.79], "O54": [2.67, 7.94, 4.0], "O58": [3.06, 5.59, 5.66], "O72": [1.12, 2.18, 8.56], "O73": [0.68, 4.01, 0.84], "O76": [3.37, 8.43, 7.23], "O77": [3.5, 5.77, 8.49], "O78": [5.71, 2.56, 2.7], "O80": [1.63, 3.77, 6.39], "O82": [8.04, 7.21, 9.05], "O83": [4.47, 4.18, 4.09], "O86": [1.46, 6.87, 1.22], "O87": [5.01, 3.85, 0.65], "O89": [4.68, 2.91, 9.02], "O91": [0.48, 6.91, 3.46], "O92": [5.43, 7.73, 8.47], "O98": [4.41, 3.88, 6.69], "O108": [10.17, 6.33, 9.47], "O109": [1.82, 7.83, 9.1], "Se110": [2.42, 4.9, 9.78]}}, {"charge": "+1", "unpaired_electrons": 1, "carriers": "on or beside the defect", "formation_energy_in_r2scan_ev": 4.06, "correction_included_in_hse06_ev": 0.45, "bonds_of_the_added_Se": "Al at 2.37, Al at 2.45 Å", "atoms_with_most_spin": [{"atom": "Se110", "spin": 0.68}, {"atom": "O89", "spin": 0.1, "from_the_added_atom_angstrom": 2.7, "bonds": "Al at 1.79, Al at 1.81, Al at 1.83 Å"}], "other_minima": [{"uncorrected_energy_over_this_in_hse06_ev": 0.58, "unpaired_electrons": 1}], "unpaired_electrons_tried_in_either_method": [1], "starts": {"HSE06": 3, "r²SCAN": 21}, "largest_force_ev_per_angstrom": 0.015, "relaxed_positions_of_atoms_that_moved_over_0.15_angstrom": {"Al3": [10.48, 10.79, 10.28], "Al11": [3.2, 7.26, 5.92], "Al12": [0.37, 3.01, 10.02], "Al17": [3.66, 7.72, 8.79], "Al21": [2.2, 0.97, 8.65], "Al25": [7.07, 1.69, 1.47], "Al26": [3.74, 2.72, 10.59], "Al28": [2.04, 0.57, 1.07], "Al29": [0.49, 2.68, 6.89], "Al30": [1.34, 8.96, 7.84], "Al35": [3.77, 10.4, 6.69], "Al36": [7.52, 3.52, 3.32], "Al37": [2.64, 4.03, 4.78], "Al39": [5.0, 4.59, 2.32], "Al40": [2.8, 4.77, 7.43], "Al42": [6.12, 3.67, 9.75], "O45": [1.95, 4.59, 3.2], "O48": [5.49, 1.8, 5.63], "O52": [4.99, 7.11, 5.8], "O54": [2.65, 8.1, 3.95], "O59": [8.65, 5.91, 4.16], "O65": [1.14, 10.56, 8.69], "O67": [9.27, 3.69, 9.36], "O72": [1.18, 2.45, 8.51], "O75": [1.64, 8.05, 6.28], "O76": [3.21, 9.19, 7.84], "O77": [3.19, 6.48, 7.57], "O78": [6.13, 2.38, 2.89], "O79": [9.22, 0.18, 1.14], "O80": [1.56, 4.01, 6.34], "O87": [5.01, 3.68, 0.78], "O89": [4.63, 2.97, 9.04], "O91": [0.56, 6.87, 3.65], "O92": [5.43, 7.71, 8.48], "O94": [8.45, 2.69, 2.04], "O96": [3.39, 1.18, 7.36], "O98": [4.2, 4.01, 6.63], "O101": [1.6, 9.92, 11.18], "O103": [2.75, 10.4, 5.27], "O105": [2.82, 2.28, 1.56], "Se110": [2.73, 4.8, 9.79]}}, {"charge": "0", "unpaired_electrons": 0, "lowest_of_the_charges_tried_at_fermi_levels": "above 1.84 eV", "formation_energy_in_r2scan_ev": 5.03, "bonds_of_the_added_Se": "Al at 2.31, Al at 2.38, Al at 2.44, Al at 2.85 Å", "unpaired_electrons_tried_in_either_method": [0], "starts": {"HSE06": 3, "r²SCAN": 14}, "largest_force_ev_per_angstrom": 0.025, "relaxed_positions_of_atoms_that_moved_over_0.15_angstrom": {"Al3": [10.48, 10.82, 10.25], "Al10": [6.67, 8.01, 9.67], "Al11": [3.24, 7.19, 6.13], "Al16": [9.77, 1.54, 2.14], "Al17": [3.59, 7.7, 8.86], "Al19": [8.63, 5.39, 8.9], "Al21": [2.19, 0.93, 8.62], "Al22": [9.67, 7.89, 9.19], "Al25": [7.06, 1.68, 1.46], "Al26": [3.68, 2.81, 10.52], "Al29": [0.5, 2.65, 6.86], "Al30": [1.35, 8.87, 7.82], "Al34": [4.94, 2.24, 7.35], "Al35": [3.76, 10.36, 6.62], "Al36": [7.49, 3.51, 3.31], "Al37": [2.67, 4.03, 4.81], "Al39": [4.96, 4.54, 2.31], "Al40": [2.83, 4.66, 7.51], "Al42": [6.13, 3.63, 9.74], "O46": [7.37, 9.36, 7.74], "O48": [5.5, 1.77, 5.62], "O52": [5.01, 7.1, 5.88], "O59": [8.56, 5.94, 4.12], "O65": [1.18, 10.46, 8.66], "O72": [1.12, 2.32, 8.45], "O73": [0.36, 3.92, 1.07], "O75": [1.63, 7.91, 6.25], "O76": [3.22, 9.06, 7.68], "O77": [3.27, 6.36, 7.69], "O78": [6.11, 2.36, 2.88], "O79": [9.2, 0.21, 1.1], "O80": [1.58, 3.98, 6.35], "O82": [8.04, 7.17, 9.05], "O87": [5.01, 3.67, 0.75], "O89": [4.68, 2.9, 9.01], "O92": [5.38, 7.8, 8.52], "O94": [8.42, 2.69, 2.04], "O96": [3.4, 1.1, 7.34], "O99": [7.06, 2.21, 10.27], "O101": [1.58, 9.95, 11.17], "O108": [10.15, 6.22, 9.54], "O109": [1.67, 7.83, 9.22], "Se110": [2.37, 4.65, 9.77]}}, {"charge": "−1", "unpaired_electrons": 1, "carriers": "some trapped elsewhere in the film", "formation_energy_in_r2scan_ev": 9.8, "correction_included_in_hse06_ev": 0.03, "bonds_of_the_added_Se": "Al at 2.32, Al at 2.39, Al at 2.49 Å", "atoms_with_most_spin": [{"atom": "Al5", "spin": 0.49, "from_the_added_atom_angstrom": 6.5, "bonds": "O at 1.77, O at 1.79, O at 1.84, O at 2.06 Å"}], "unpaired_electrons_tried_in_either_method": [1], "starts": {"HSE06": 3, "r²SCAN": 25}, "largest_force_ev_per_angstrom": 0.013, "relaxed_positions_of_atoms_that_moved_over_0.15_angstrom": {"Al3": [10.52, 10.86, 10.25], "Al5": [0.89, 8.46, 4.6], "Al11": [3.12, 7.29, 5.82], "Al17": [3.56, 7.7, 8.78], "Al21": [2.19, 0.95, 8.62], "Al22": [9.81, 7.89, 9.23], "Al25": [7.04, 1.76, 1.46], "Al26": [3.71, 2.83, 10.48], "Al29": [0.51, 2.64, 6.82], "Al30": [1.31, 8.94, 7.8], "Al34": [4.93, 2.27, 7.35], "Al35": [3.77, 10.38, 6.68], "Al36": [7.5, 3.57, 3.34], "Al37": [2.63, 4.01, 4.74], "Al39": [5.0, 4.56, 2.3], "Al40": [2.77, 4.76, 7.42], "Al42": [6.16, 3.67, 9.73], "O45": [1.91, 4.59, 3.19], "O48": [5.48, 1.8, 5.61], "O52": [4.94, 7.09, 5.8], "O54": [2.8, 8.06, 3.97], "O59": [8.64, 5.96, 4.16], "O60": [0.56, 1.39, 0.27], "O65": [1.13, 10.53, 8.65], "O69": [7.52, 7.75, 6.13], "O72": [1.17, 2.38, 8.4], "O73": [0.4, 3.9, 1.03], "O75": [1.59, 8.15, 6.19], "O76": [3.19, 9.19, 7.82], "O77": [3.11, 6.49, 7.5], "O78": [6.11, 2.44, 2.88], "O79": [9.26, 0.24, 1.12], "O80": [1.55, 3.99, 6.28], "O82": [8.14, 7.18, 9.11], "O87": [5.05, 3.68, 0.74], "O89": [4.72, 2.93, 9.01], "O91": [0.6, 6.95, 3.69], "O92": [5.36, 7.7, 8.5], "O96": [3.39, 1.16, 7.33], "O98": [4.19, 4.01, 6.63], "O99": [7.09, 2.25, 10.28], "O101": [1.63, 9.95, 11.14], "O103": [2.85, 10.41, 5.22], "O107": [9.58, 8.87, 5.1], "O108": [10.2, 6.19, 9.59], "Se110": [2.44, 4.71, 9.71]}}]}